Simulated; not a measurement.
{"material": "rutile TiO₂ with 1 Ge for Ti in 8 formula units, as a (110) film clamped to the lattice of MoO₂", "wanted": "its permittivity, soft modes and gap, as a capacitor's dielectric", "series": ["rutile TiO₂ with 1 M for Ti in 8 formula units, as a (110) film clamped to the lattice of MoO₂: M changes", "rutile TiO₂ with 1 Ge for Ti in 8 formula units, as a (110) film clamped to the lattice of an electrode: the electrode changes", "rutile TiO₂ with 1 Ge for Ti in 8 formula units, as a (hkl) film clamped to the lattice of MoO₂: the film's plane changes"], "method": "Plane-wave PAW DFT in VASP 6.6.1 (a patched build, r10), at 0 K and without spin, in a neutral periodic cell, Ti₇GeO₁₆. It has a cutoff of 600 eV, mostly the GW potentials, a correction for Pulay stress, and 16 k-points, moved a quarter of a step off Γ. The learned potential PET-MAD searched for distortions from 33 shaken starts, and PBEsol relaxed its lowest 3 minima and went on from the lowest. Each functional relaxed the atoms and the lattice itself, and went on downhill wherever a vibration at Γ was unstable, alone or with a strain, whose stiffness was taken from the learned potential. So only distortions with this cell's period were tried. The film is a bulk cell with no surfaces, which can stretch and shear out of its plane. Its strain is counted from the stress-free cell's lattice in the same functional, with the shear that its dopants' order gives it, and is positive in tension. The electrode gives only its lattice, which is relaxed in that functional without spin, in a cell that lets its Mo atoms pair. The misfit is between the two crystals' lattices, each averaged to its ideal phase's symmetry. Force constants are by central differences: along all 69 directions in PBEsol, and along the soft and polar ones (10 in r²SCAN+rVV10 and 9 in the LDA) in the others, with PBEsol's between the rest. Optical permittivities and Born charges are by perturbation theory, which VASP doesn't have for meta-GGAs. So each permittivity that is labelled r²SCAN+rVV10 has that functional's structure and forces, but PBEsol's optical part and Born charges on that structure. For fields of 1 MV/cm, the atoms are relaxed at fixed strain under the field's forces on their zero-field Born charges, with the symmetry that the field leaves. Gaps are on a finer mesh through Γ. A hybrid's is for the r²SCAN+rVV10 structure, as PBEsol's gap there plus the hybrid's change from it on a coarse mesh. The dielectric-dependent hybrid is PBE0 with its share of exact exchange set to 1 over PBEsol's mean optical permittivity there. In r²SCAN+rVV10 the force on an atom of Ge has a numerical ripple as it crosses the real-space grid. That was measured by sliding the whole crystal rigidly, at one k-point, and taken off the force constants, though some of it remains in the structure and in the values in a field. ", "definitions": "Permittivities are relative and at fixed strain, for one domain with classical ions at 0 K, and have no part from moving walls, hopping defects or carriers. a, b and c are the conventional axes of the ideal rutile structure, as this cell deforms them. Where it shears them, values along a, b and c are along the three perpendicular directions that lie nearest to them. A mean is a third of the trace. A numerical range is for every force constant being 0.1 eV/Å² stiffer or softer, and a permittivity is given as over a value where a direction that carries a dipole is too flat to resolve. The permittivity between two fields is the change in electric displacement over the change in field, each applied to the relaxed cell. An axis's soft mode is the lowest transverse vibration that gives at least a tenth of the ions' permittivity along it, or else the one that gives most. Where several give about a tenth, a slight change in the forces can change which that is. Even with no strain, a film's plane can split equal vibrations, and so their share. A negative frequency is an imaginary one. A polar distortion is one that allows a polarisation which the ions on their ideal sites wouldn't, and may be only a dopant's off-centring. Shifts are from the nearest ideal sites, less the anions' mean shift. Their polarisation has no part from the electrons, and includes that of the atoms that move around a dopant or vacancy, which isn't ferroelectricity. Space groups hold within 0.012 Å, and coordinations are Hoppe's effective ones. A cell's framework is the bonds of the cations on Ti's sites, up to 1.3 times each one's mean length. The cell counts as its phase while it keeps most of the ideal framework's bonds, gains few others, and keeps roughly its shape, so it may be tilted, distorted, or rebuilt around a dopant.", "known_errors": ["Against measurements, where the first method is judged by marks that were set beforehand. In these checks alone, a cell with any polar distortion counts as having a 1/ε of 0, since none of the measured crystals is ferroelectric.", "1/ε of rutile, anatase, SnO₂ and GeO₂ at room temperature, in r²SCAN+rVV10, PBEsol and the LDA: 7 values are off by a mean 27%, 31% and 21%, or with signs −23%, −31% and −19% (mark 20%). That misses.", "1/ε of rutile, titanates and BaZrO₃ under 50 K, in r²SCAN+rVV10, PBEsol and the LDA: 6 values are off by a mean 32%, 49% and 31%, or with signs −27%, −49% and −2.7% (mark 20%). That misses.", "1/ε between undoped oxides or their axes, in r²SCAN+rVV10, PBEsol and the LDA: 20 changes are off by 23%, 24% and 26% of their mean size (mark 50%); the sign is right in 20, 20 and 20 of 20 (mark 80%). That passes. Scored again afterwards, with each polar cell's own permittivity: 20 changes are off by 24%, 26% and 26% of their mean size; the sign is right in 20, 19 and 20 of 20.", "1/ε with doping or alloying, in rutile, perovskites and MgO, where Al in rutile has only a sign, in r²SCAN+rVV10, PBEsol and the LDA: 7 changes are off by 132%, 122% and 136% of their mean size (mark 50%); the sign is right in 8, 5 and 7 of 10 (mark 80%). That misses. Scored again afterwards, with each polar cell's own permittivity: 7 changes are off by 62%, 72% and 63% of their mean size; the sign is right in 8, 6 and 7 of 10.", "Anatase's soft mode under strain, with no measurement on strained rutile, in r²SCAN+rVV10, PBEsol and the LDA: 3 changes are off by 113%, 121% and 62% of their mean size (mark 50%); the sign is right in 3, 3 and 3 of 3 (mark 100%). That misses.", "SrTiO₃'s permittivity between ±1 MV/cm at room temperature, from a fit that is probably extrapolated, and which of two directions in rutile a field lowers more, in r²SCAN+rVV10, PBEsol and the LDA: 1 value is off by 39%, 54% and 17%, or with signs 39%, 54% and 17% (mark 30%); the sign is right in 1, 1 and 1 of 1 (mark 100%). That misses.", "Undoped oxides' soft modes at room temperature, in r²SCAN+rVV10, PBEsol and the LDA: 11 values are off by a mean 17%, 27% and 15%, or with signs −14%, −27% and −9% (mark 15%). That misses.", "Lattice constants from rutile to RuO₂, IrO₂ and SnO₂, in r²SCAN+rVV10, PBEsol and the LDA: 6 changes are off by 10%, 17% and 16% of their mean size (mark 20%); the sign is right in 6, 6 and 6 of 6 (mark 100%). That passes.", "Undoped oxides' lattice constants at room temperature, in r²SCAN+rVV10, PBEsol and the LDA: 12 values are off by a mean 0.2%, 0.3% and 1.2%, or with signs −0.2%, −0.3% and −1.2% (mark 0.5%). That passes.", "Undoped oxides' optical permittivity, which for the first method is PBEsol's on its structure, in r²SCAN+rVV10, PBEsol and the LDA: 7 values are off by a mean 15%, 16% and 15%, or with signs 15%, 16% and 15% (mark 10%). That misses.", "Undoped oxides' gaps, mostly optical ones, in HSE06, the dielectric-dependent hybrid, r²SCAN+rVV10, PBEsol and the LDA: 18 values are off by a mean 8%, 6%, 29%, 42% and 40%, or with signs −2.6%, 3.0%, −29%, −42% and −40% (mark 10%); 11 changes are off by 38%, 20%, 38%, 48% and 43% of their mean size (mark 50%); the sign is right in 10, 11, 10, 9 and 10 of 11 (mark 80%). That passes.", "Undoped rutile TiO₂ is much too soft here. Its permittivity in r²SCAN+rVV10 is about 270 along a and 440 along c, against a measured 90 and 167 at room temperature, and 115 and 251 at 4 K (Samara and Peercy). So it probably turns polar too readily with strain or dopants. In PBEsol even the stress-free crystal distorts, by its vibration at (½, ½, ¼), which the real one doesn't.", "A ferroelectric cell's permittivity is that of one frozen domain. So a dopant or strain that makes it more polar can lower it here, and yet raise it at room temperature, by bringing the Curie point nearer. No such permittivity has a check against measurements.", "A finer k-mesh moved a soft mode's force constant by up to 0.1 eV/Å² in rutile, anatase and SrTiO₃, which is about 3% of a permittivity of 100, and 30% of one of 1,000. Equivalent axes can differ by as much. Four cases were repeated whole on finer meshes, which moved their gaps by under 1%.", "In the first 63 repeats in Quantum ESPRESSO, with other potentials, PBEsol's 1/ε differed by a median 3%. Soft crystals differed more: KTaO₃'s permittivity was about 330 here and 2,500 there, and BaO's 109 and 75.", "A doped cell is one arrangement, and not an average over them. So the arrangement, and the cell's shape, can decide the sign of a change, and of a trend with the share.", "The learned potential slightly favours polar forms. Of the first 135 cells that were searched again from another seed, two ended lower, by 1 and 4 meV per formula unit. "], "doubts": ["Some of these results are doubtful; see the notes after them."], "static_permittivity_normal_to_the_film": {"r²SCAN+rVV10": 59.0, "PBEsol": 71.2, "LDA": 54.7}, "static_permittivity_along_a_b_c": {"r²SCAN+rVV10": [48.4, 48.4, 69.5], "PBEsol": [55.1, 55.1, 80.4], "LDA": [46.7, 46.7, 75.8]}, "mean_static_permittivity": {"r²SCAN+rVV10": 55.4, "PBEsol": 63.6, "LDA": 56.4}, "principal_static_permittivities": {"r²SCAN+rVV10": [37.4, 59.0, 69.9], "PBEsol": [38.6, 71.2, 80.9], "LDA": [38.3, 54.7, 76.3]}, "optical_permittivity_along_a_b_c": {"PBEsol on the r²SCAN+rVV10 structure": [6.05, 6.05, 7.69], "PBEsol": [6.06, 6.06, 7.7], "LDA": [6.13, 6.13, 7.76]}, "normal to the film": {"static_permittivity's_numerical_range": {"r²SCAN+rVV10": [57.8, 60.2], "PBEsol": [69.3, 73.2], "LDA": [53.7, 55.7]}, "permittivity_between_fields_of_±1_MV_per_cm": {"r²SCAN+rVV10": 58.2, "PBEsol": 70.0, "LDA": 54.1}, "polarisation_gained_in_each_field_uC_per_cm2": {"r²SCAN+rVV10": [5.07, 5.07], "PBEsol": [6.11, 6.11], "LDA": [4.71, 4.71]}, "energy_stored_in_each_field_J_per_cm3": {"r²SCAN+rVV10": [2.51, 2.51], "PBEsol": [3.02, 3.02], "LDA": [2.33, 2.33]}}, "soft_mode_along_a_b_c_per_cm": {"r²SCAN+rVV10": [130, 130, 149], "PBEsol": [127, 127, 143], "LDA": [129, 129, 146]}, "its_share_of_the_ions'_permittivity": {"r²SCAN+rVV10": [0.14, 0.14, 0.24], "PBEsol": [0.12, 0.12, 0.24], "LDA": [0.14, 0.14, 0.23]}, "the_cell's_lowest_and_highest_optical_vibration_per_cm": {"PBEsol": [61, 806]}, "gap_eV": {"r²SCAN+rVV10": 2.49, "PBEsol": 2.07, "LDA": 2.02, "HSE06": 3.71, "dielectric-dependent hybrid": 3.51}, "dielectric-dependent_hybrid's_share_of_exact_exchange": 0.151, "space_group": {"r²SCAN+rVV10": "Cm, barely polar", "PBEsol": "Cm, with a polar distortion", "LDA": "Cm, with a polar distortion"}, "a_b_c_A": {"r²SCAN+rVV10": [4.73, 4.73, 2.781], "PBEsol": [4.731, 4.731, 2.773], "LDA": [4.697, 4.697, 2.758]}, "angles_deg": {"r²SCAN+rVV10": [90.0, 90.0, 92.7], "PBEsol": [90.0, 90.0, 92.5], "LDA": [90.0, 90.0, 92.8]}, "volume_per_formula_unit_A3": {"r²SCAN+rVV10": 31.06, "PBEsol": 31.01, "LDA": 30.39}, "mean_polar_shift_of_Ti_along_a_b_c_A": {"r²SCAN+rVV10": [-0.025, 0.025, 0.003], "PBEsol": [-0.025, 0.025, 0.004], "LDA": [-0.025, 0.025, 0.004]}, "polarisation_of_the_ions'_shifts_by_formal_charges_uC_per_cm2": {"r²SCAN+rVV10": 0.8, "PBEsol": 1.3, "LDA": 1.5}, "as_a_film": {"normal_along_a_b_c": [0.71, 0.71, 0.0], "electrode's_a_c_A": {"r²SCAN+rVV10": [4.848, 2.781], "PBEsol": [4.846, 2.773], "LDA": [4.814, 2.758]}, "strain_of_a_c_that_sets_the_plane_percent": {"r²SCAN+rVV10": [6.22, -5.57], "PBEsol": [5.89, -5.55], "LDA": [6.21, -5.42]}, "mean_stress_in_the_plane_GPa": {"r²SCAN+rVV10": -7.6, "PBEsol": -8.0, "LDA": -6.3}, "energy_over_the_stress-free_cell_meV_per_formula_unit": {"r²SCAN+rVV10": 171.2, "PBEsol": 149.8, "LDA": 165.8}}, "what_explains_them_in_r²SCAN+rVV10": {"by_element": {"Ti": {"mean_bond_A": 1.919, "shortest_bond_A": 1.811, "coordination": 5.5, "largest_shift_A": 0.28, "mean_PBEsol_born_charge_along_a_b_c_e": [5.31, 5.31, 7.15]}, "Ge": {"mean_bond_A": 1.855, "shortest_bond_A": 1.845, "coordination": 5.1, "largest_shift_A": 0.23, "mean_PBEsol_born_charge_along_a_b_c_e": [4.43, 4.43, 5.22]}, "O": {"largest_shift_A": 0.06, "mean_PBEsol_born_charge_along_a_b_c_e": [-2.6, -2.6, -3.46]}}, "framework's_bonds": {"ideal": 48, "lost": 0, "new": 0}, "valence_edge": {"over_the_mean_potential_at_the_oxygen_cores_eV": 122.64, "elements'_shares": {"O": 0.95, "Ti": 0.05}}, "conduction_edge": {"over_the_mean_potential_at_the_oxygen_cores_eV": 125.13, "elements'_shares": {"Ti": 0.89, "O": 0.07}}}, "changes": {"from": "rutile TiO₂ with 1 Ge for Ti in 8 formula units, as a (110) film at 0% biaxial strain", "1000 over the static permittivity normal to the film": {"r²SCAN+rVV10": 8.3, "PBEsol": 3.8, "LDA": 10.6, "methods_agree_on_the_sign": "yes"}, "1000 over the mean static permittivity": {"r²SCAN+rVV10": 10.6, "PBEsol": 9.5, "LDA": 10.3, "methods_agree_on_the_sign": "yes"}, "the permittivity between fields of ±1 MV/cm normal to the film": {"r²SCAN+rVV10": -157.8, "PBEsol": -44.0, "LDA": -142.9, "methods_agree_on_the_sign": "yes"}, "the gap, in eV": {"r²SCAN+rVV10": 0.26, "PBEsol": 0.2, "LDA": 0.22, "HSE06": 0.25, "dielectric-dependent hybrid": 0.38, "methods_agree_on_the_sign": "yes"}}, "r²SCAN+rVV10_structure": {"cell_A": [[4.616, 4.616, 0.003], [4.84, -4.84, 0.0], [-4.726, 0.114, -5.563]], "fractional_positions": {"Ti": "0.3739 0.8337 0.7478; 0.8750 0.4139 0.7501; 0.2493 0.2417 0.4986; 0.6253 0.0951 0.2505; 0.0001 0.0273 0.0001; 0.7489 0.7544 0.4978; 0.5010 0.4722 0.0020", "Ge": "0.1252 0.6583 0.2505", "O": "0.3743 0.1789 0.7487; 0.3763 0.5660 0.7526; 0.0532 0.7491 0.4909; 0.4377 0.7491 0.4909; 0.1280 0.3190 0.2559; 0.1240 0.9295 0.2481; 0.1964 0.5067 0.0089; 0.8729 0.0674 0.7458; 0.8745 0.6849 0.7490; 0.5564 0.2516 0.5033; 0.9469 0.2516 0.5033; 0.6277 0.4322 0.2555; 0.3035 0.9962 0.9969; 0.6934 0.9962 0.9969; 0.6236 0.8183 0.2471; 0.8125 0.5067 0.0089"}}, "notes_on_the_results": {"doubts": ["The dopants have one of several orientations to the film, the same at every strain. In the stress-free cell, PBEsol's permittivity is 97.4 normal to this plane, and 97.4 to 184 over the planes that are equivalent without dopants or distortions.", "In PBEsol and the LDA the cell is polar, so its permittivity may be a frozen ferroelectric's, and far from that at room temperature."]}, "run_times": ["a search with the learned potential PET-MAD, 3 runs (12 to 24 atoms): 35 to 116 s each on 16 vCPUs (AMD EPYC, Intel Xeon).", "PBEsol relaxation in VASP, 8 runs (12 to 24 atoms): 124 to 919 s each on 16 vCPUs (AMD EPYC, Intel Xeon).", "PBEsol forces on displaced atoms in VASP, 12 runs (24 atoms): 617 to 1,498 s each on 16 vCPUs (AMD EPYC, Intel Xeon).", "r²SCAN+rVV10 relaxation in VASP, 4 runs (12 to 24 atoms): 631 to 2,184 s each on 16 vCPUs (AMD EPYC).", "PBEsol permittivity and Born charges by perturbation theory in VASP, 3 runs (24 atoms): 1,101 to 1,446 s each on 16 vCPUs (AMD EPYC).", "r²SCAN+rVV10 forces on displaced atoms in VASP, 9 runs (24 atoms): 444 to 1,144 s each on 16 vCPUs (AMD EPYC, Intel Xeon).", "r²SCAN+rVV10 forces on a crystal that slides across the grid in VASP, 2 runs (24 atoms): 386 to 640 s each on 16 vCPUs (AMD EPYC, Intel Xeon).", "r²SCAN+rVV10 relaxation under constant forces in VASP (24 atoms): 1,149 s on 16 vCPUs (AMD EPYC).", "r²SCAN+rVV10 levels on a fine mesh in VASP (24 atoms): 619 s on 16 vCPUs (AMD EPYC).", "PBEsol relaxation under constant forces in VASP (24 atoms): 294 s on 16 vCPUs (AMD EPYC).", "PBEsol levels on a fine mesh in VASP, 3 runs (24 atoms): 235 to 396 s each on 16 vCPUs (AMD EPYC).", "LDA relaxation in VASP, 3 runs (12 to 24 atoms): 323 to 377 s each on 16 vCPUs (AMD EPYC).", "LDA forces on displaced atoms in VASP, 3 runs (24 atoms): 418 to 1,183 s each on 16 vCPUs (AMD EPYC).", "LDA permittivity and Born charges by perturbation theory in VASP (24 atoms): 1,325 s on 16 vCPUs (AMD EPYC).", "LDA relaxation under constant forces in VASP (24 atoms): 319 s on 16 vCPUs (AMD EPYC).", "LDA levels on a fine mesh in VASP (24 atoms): 258 s on 16 vCPUs (AMD EPYC).", "HSE06 single point in VASP, 2 runs (24 atoms): 470 to 957 s each on 32 vCPUs (AMD EPYC, Intel Xeon).", "dielectric-dependent hybrid single point in VASP (24 atoms): 773 s on 32 vCPUs (AMD EPYC)."]}